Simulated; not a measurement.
{"formula": "V3O4F2", "space_group": "Pc", "property": "relaxed structure and formation energy", "method": {"name": "r²SCAN+U (U = 1 eV on V)", "program": "dft", "known_error": "On oxides and halides with a U in our tests, it missed measured formation enthalpies by 0.03 eV per atom and volumes by 1% on average. Its competing phases and elements may have used any of our builds. Put on one zero, their energies agreed within 0.13 meV per atom in nine of ten, but about one magnetic run in fifty ended in another state."}, "notes": ["A learned potential took the relaxation's first steps, and DFT finished it. No distortion of lower symmetry was looked for, except any that an order of spins or orbitals brings, so the crystal may be unstable against one.", "The hull is built from a list of measured and predicted phases of these elements, in the same method. Most of those were relaxed by a learned potential and then loosely by DFT, which in a few left the potential's cell as it was.", "The energies of the metals with a U, and of O₂, F₂ and Cl₂, each have a shift that is fitted to measured formation enthalpies.", "In our tests on fluorides of Cr and Co, the method favoured the metal's higher valence by about 0.2 eV per metal atom, which bears on the energy above the hull.", "A label such as V1 counts that element's sites, in the structure's order.", "The formation energy is relative to V's fitted energy, O₂'s fitted energy and F₂'s fitted energy.", "In our tests on oxides, the gap in r²SCAN with a U missed measured ones by 0.5 eV on average, and was about as often too wide as too narrow.", "r²SCAN+U can choose the wrong magnetic order, or give one to a crystal that really has none.", "With a U, an order of the d orbitals can distort a crystal far more than it really does."], "caution": "Some of these results are doubtful; see the notes after them.", "structure": {"cell": {"a": 4.548, "b": 4.579, "c": 10.166, "beta": 115.96}, "sites": [["V", "2a", 0, 0.2042, 0], ["V", "2a", 0.3128, 0.2236, 0.3154], ["V", "2a", 0.6209, 0.2489, 0.6596], ["O", "2a", 0.2681, 0.058, 0.4874], ["O", "2a", 0.3288, 0.4351, 0.1533], ["O", "2a", 0.6121, 0.0703, 0.827], ["O", "2a", 0.9359, 0.0373, 0.1522], ["F", "2a", 0.0081, 0.4563, 0.8292], ["F", "2a", 0.6752, 0.4528, 0.488]], "relaxed_in": "r²SCAN+U (U = 1 eV on V)", "before_relaxation": {"source": "a calculated one from the Materials Project", "space_group": "Pmn2_1", "cell": {"a": 9.034, "b": 4.713, "c": 4.708}, "sites": [["V", "2a", 0, 0.2477, 0], ["V", "4b", 0.1539, 0.7865, 0.4676], ["O", "2a", 0, 0.5595, 0.2818], ["O", "2a", 0, 0.9703, 0.6875], ["O", "4b", 0.1717, 0.0599, 0.1769], ["F", "4b", 0.1703, 0.4531, 0.7804]]}}, "values": {"formation_energy_eV_per_atom": -2.727, "energy_above_hull_meV_per_atom": 2, "band_gap_eV": 0.51, "gap_is_direct": true, "least_direct_gap_eV": 0.51, "density_g_per_cm3": 4.45, "volume_Å3_per_atom": 10.57, "magnetic_order": "ferromagnetic", "kind_of_order_is_decided_in_this_method": true, "net_moment_μB_per_formula_unit": 5.0, "dimensions_of_bonding": 3, "is_polar": true, "nearest_neighbours_Å": {"V–O": 1.76, "V–F": 2.06}, "neighbours": {"V1": "4 O at 1.76 to 1.97 Å and 2 F at 2.10 and 2.12 Å [VO₄F₂ octahedron, uneven bonds, angles 76 to 102°]", "V2 and V3": "4 O at 1.88 to 2.00 Å and 2 F at 2.06 to 2.09 Å [VO₄F₂ octahedron, angles 78 to 106°]", "O1": "3 V (1 at 1.76, 1 at 1.99 and 1 at 2.00 Å)", "O2, O3 and O4": "3 V at 1.86 to 1.98 Å", "F1 and F2": "3 V at 2.06 to 2.12 Å"}, "shortest_distances_of_other_pairs_Å": {"V–V": 2.88}, "lowest_mixture_of_other_formulas": [{"formula": "V2O3F", "space_group": "Imma", "share_of_atoms": 0.667, "formation_energy_eV_per_atom": -2.67, "structure_is_from": "the Materials Project"}, {"formula": "VOF", "space_group": "Pmn2_1", "share_of_atoms": 0.333, "formation_energy_eV_per_atom": -2.847, "structure_is_from": "our own calculations"}], "energy_above_that_mixture_meV_per_atom": 2}, "notes_on_the_results": {"notes": ["The crystal's relaxation began in space group Pmn2_1 with 18 atoms in the primitive cell, and didn't keep that symmetry.", "Through its 4 O and 2 F, each V shares edges with 2 V, and corners with 8 V (V–O/F–V 123 to 135°).", "Another structure of this formula, one from the Materials Project in space group Pmn2_1, lies 1 meV per atom below the crystal, which counts as a tie, and has nearly the same volume.", "Occupations of the d shells' natural orbitals, out of 1 for each spin, with U = 1 eV on V: V3, majority 0.98, 0.89, 0.30, 0.21, 0.20 and minority 0.22, 0.17, 0.11, 0.08, 0.06; V1, majority 0.97, 0.36, 0.35, 0.33, 0.28 and minority 0.26, 0.25, 0.15, 0.14, 0.09; V2, majority 0.96, 0.93, 0.28, 0.22, 0.18 and minority 0.22, 0.19, 0.11, 0.08, 0.06.", "The electrons with a U may settle in several states, and this is the lowest that a search found in this cell. The orbitals with a U have less symmetry than the starting structure, and the atoms were free to follow.", "The band gap is direct, at the zone-boundary point k = (0.5, 0, 0). Both edges of the gap belong to the majority spin. Here k is in the reciprocal axes of the conventional cell."]}, "run_times": {"relaxation_and_ground_state": ["The learned potential PET-OMat, first guess at the structure, which DFT may not use (18 atoms): 10 s on 4 vCPUs (Intel Xeon).", "r²SCAN+U single point, 7 runs (18 atoms): from 19 s (24 k-points, spin-polarised, light settings) to 49 s (48 k-points, spin-polarised) on 4 vCPUs (Intel Xeon), summing to 3.8 min.", "r²SCAN+U single point, 45 runs (spin-polarised): from 20 s (18 atoms, 100 k-points, light settings) to 1.7 min (36 atoms, 96 k-points) on 16 vCPUs (Intel Xeon), summing to 34 min.", "r²SCAN+U search for the lowest filling of the orbitals, 3 runs (18 atoms, 18 k-points, spin-polarised, light settings): 33 s to 4.9 min each on 4 vCPUs (Intel Xeon), summing to 8.0 min.", "r²SCAN+U relaxation, 15 runs (spin-polarised): from 41 s (18 atoms, 100 k-points, 3 steps) to 7.1 min (36 atoms, 72 k-points, 10 steps) on 16 vCPUs, summing to 34 min.", "r²SCAN+U single point with band energies, 3 runs (18 atoms, 192 k-points, spin-polarised): from 14 s (bands at 9 k-points) to 97 s (bands at 195 k-points) on 16 vCPUs, summing to 2.3 min.", "Together these used 20 vCPU-hours."]}}